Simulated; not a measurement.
{"property": "capture of carriers at a defect's level", "host": "4H-SiC", "formula": "SiC", "space_group": "P6_3mc", "defect": "an interstitial Mo", "symbol": "Mo_i", "level": "(+2/+1)", "series": ["Capture at the levels of Mo_i in 4H-SiC", "Capture at the (+2/+1) level of Mo_i in 4H-SiC, alone and with a neighbouring defect", "Capture at the (+2/+1) level of interstitials in 4H-SiC", "Capture at the (+2/+1) level of interstitial Mo, in several hosts"], "method": "Every value is calculated by DFT, and not measured, in our plane-wave PAW DFT code. Each is under its method's name: the screened hybrid HSE06; DD-r²SCAN, which is r²SCAN with a share of 1/ε∞ = 0.151 of unscreened exact exchange; the middle-range hybrid HISS; or plain r²SCAN, whose gap is too narrow. The cell has 160 sites, on r²SCAN's lattice, with a shifted 2×2×2 k-mesh and smooth cutoffs centred on 390 eV (HSE06 and HISS) and 450 eV (DD-r²SCAN and r²SCAN). Each charge's start came from a search of many sites, shapes and spins in r²SCAN and HSE06. HSE06 relaxed those starts. To find two states that a downhill path joins, one charge's structure is then given the other charge and relaxed. Each method relaxed both states at those spins, and followed each along the line through the minima, with closed shells kept unpolarised. Lower electronic states were searched for at both minima's structures, and not at the other points. The points take a looser SCF tolerance than the default, which moved a test's energy by under 0.2 meV. Where the carrier leaves its orbital on the defect, the difference of the two curves is extended as a straight line. Levels have Kumagai and Oba's correction (Phys. Rev. B 89, 195205), and count from that method's own band edges. The ions beyond the cell are added, as a second vibration that a point charge displaces, to the relaxation energies, Huang–Rhys factors, light, barriers and cross-sections. Cross-sections follow Alkauskas, Yan and Van de Walle (Phys. Rev. B 90, 075202), on each method's anharmonic curves. All take HSE06's electron–phonon coupling with the bands within 26 meV of the edge, uncorrected for the cell's charge, and a point charge's Sommerfeld factor at HSE06's harmonic mean mass. That analysis is by our own code. There is no spin–orbit coupling, dispersion term, vibrational entropy or narrowing of the gap by vibrations.", "lab_check": {"result": "This kind missed most of the marks that were set before it was compared with measurements. Only its levels passed. The figures are HSE06's, mostly for Si, Ge and GaN, and no gate oxide or silicon nitride was checked.", "levels": "Passed in HSE06 and DD-r²SCAN, and missed in the other two. 55 of 57 were found, and missed by 0.13 eV on average (10% of the gap), and by up to 0.67. DD-r²SCAN's missed by 0.13, HISS's by 0.18 and r²SCAN's by 0.28. Differences within a host missed by 0.14 eV, which is 90% of their mean size, though those over 0.2 eV had the right sign in 93% of pairs. The only three in oxides (Ga₂O₃ and ZnO) were all about 0.4 eV too shallow (34 to 71% of their depth). HSE06's gaps of GaN and AlN are 8% too narrow, and the other hybrids' 5 to 16% too wide. Oxides' gaps may be further off.", "relaxation_energies": "Missed. 20 were too large by 0.17 eV on average (53% of the measured mean), as an offset and not a factor, and the other hybrids' were larger still. In GaN about 0.07 eV of that comes from how the measured ones are defined. Changes within a host were good to 28%, and those over 0.1 eV had the right sign in 96% of pairs. Ten phonon energies were 37% too low, largely as they leave out the ions beyond the cell.", "light": "Missed. All 16 energies were too low, by 0.45 eV on average (17%; DD-r²SCAN's missed by 12% and HISS's by 11%) and by up to 1.3 in ZnO, though changes over 0.2 eV within a host all had the right sign. Ten widths in GaN were within 11% on average, but their order was unreliable.", "cross_sections": "Missed badly. 30 of 44 got a value. The 16 that release under three times their relaxation energy were off by a median factor of 10, and by up to 10⁵. The other 14 were off by a median factor of about 6,000, and by up to 10¹⁰ or more, nearly all too low, as were all 7 at attractive centres.", "barriers": "Missed. The cross-sections' own had a value for only 11, which missed by 0.02 eV on average, or as much as their size. Of the 16 classical barriers on the curves, 8 were under 0.1 eV, and the rest were 0.12 to 2.3 eV. So a high barrier or a small cross-section here doesn't show that the real capture is slow."}, "known_error": "A random sample, of 69 levels of 25 defects, was repeated in HSE06 in a cell about twice as large, at one k-point. In gaps over 2 eV the levels moved by 0.3% of the gap on average, the relaxation energies by 1.5% of their mean and the barriers by 5% of theirs. In narrower gaps those were 1.3%, 7% and 27%, the last mostly in a few cases. Cross-sections typically moved under twofold, but at worst by over 10⁵ (in Ge). By the later, fuller set of those repeats, about one in nine distances between the minima, and one in seven Huang–Rhys factors, moved by 10% or more. Searching 26 crossings in all coordinates changed their barriers by about 20% of their mean, and lowered 5 by over 0.1 eV. In a small cell, VASP's HSE06 repeated 172 sums of the two relaxation energies to 0.3% of their mean in the wider gaps, and to 0.5% in the narrower. In one more it ended in another electronic state, and was 55% higher. A barrier that rests on an extended curve is rough. Searching 47 defects again, with three times the random moves, found a state that was over 0.1 eV lower at 5 of their 154 stable charges (3%), all in oxides.", "definitions": "Q is the mass-weighted distance along the straight line from the higher charge's minimum (x = 0) to the lower's (x = 1). A charge's relaxation energy is its energy at the other's structure above its own minimum. Its phonon energy is from the cell's curvature along Q about that minimum, and its Huang–Rhys factor counts the phonons in its relaxation. A barrier on the curves is the least classical energy at which the two states meet, with the carrier at its band's edge. Tunnelling or a crossing off the line can make a real activation energy far lower, and a repulsive centre's field adds to it. Marcus's is (released − λ)²/4λ, for the mean relaxation energy λ, where the two are within twofold. A capture is inverted if it releases more than the final charge's relaxation energy. Light's energies are vertical ones, between the level and that band's edge. They're given where they lie in the gap and both charges keep the carrier on the defect, and don't show that it glows. A width is at half height, for a Gaussian. It takes one vibration along the line for all those in the cell, and so is narrower than they would give wherever soft and stiff ones both take part. A cross-section is for direct capture by many phonons alone, into one final structure, and is the coefficient over √(3kT/m), with the density-of-states mass. It leaves out capture through excited or hydrogen-like states, other vibrations, Auger capture and light, so a real one can be far larger. The carrier is taken to be in its band, though many oxides trap holes by themselves. A host's atom between the sites, with an empty site beside it, has sometimes just swung aside by about 1 Å, with its bonds whole. A small v is a vacancy.", "notes_with_values_in_HSE06_unless_they_name_another_method": ["Some of these results are doubtful; see the notes after them."], "band_gap_eV": {"HSE06": 3.14, "DD-r²SCAN": 3.5, "HISS": 3.68, "r²SCAN": 2.61}, "level_above_valence_band_eV": {"HSE06": 0.87, "DD-r²SCAN": 1.02, "HISS": 1.18, "r²SCAN": 0.52}, "distance_between_the_minima_u½Å": {"HSE06": 0.64, "DD-r²SCAN": 0.62, "HISS": 0.65, "r²SCAN": 0.59}, "longest_move_of_an_atom_Å": {"HSE06": 0.04, "DD-r²SCAN": 0.04, "HISS": 0.05, "r²SCAN": 0.04}, "part_of_each_relaxation_energy_from_ions_beyond_the_cell_eV": 0.09, "states": [{"charge": 2, "net_spin_μB": 2, "structure_in_HSE06": "One Mo lies between the sites, with 6 C at 2.14 to 2.30 Å and 6 Si at 2.20 to 2.58 Å. Only an atom's twelve nearest neighbours are counted, and others may be as near as the last.", "relaxation_energy_eV": {"HSE06": 0.29, "DD-r²SCAN": 0.3, "HISS": 0.33, "r²SCAN": 0.27}, "phonon_energy_meV": {"HSE06": 65, "DD-r²SCAN": 68, "HISS": 70, "r²SCAN": 66}, "Huang_Rhys_factor": {"HSE06": 3.8, "DD-r²SCAN": 3.9, "HISS": 4.2, "r²SCAN": 3.5}}, {"charge": 1, "net_spin_μB": 1, "structure_in_HSE06": "One Mo lies between the sites, with 6 C at 2.19 to 2.30 Å and 6 Si at 2.19 to 2.57 Å. Only an atom's twelve nearest neighbours are counted, and others may be as near as the last.", "relaxation_energy_eV": {"HSE06": 0.3, "DD-r²SCAN": 0.31, "HISS": 0.34, "r²SCAN": 0.28}, "phonon_energy_meV": {"HSE06": 67, "DD-r²SCAN": 69, "HISS": 71, "r²SCAN": 68}, "Huang_Rhys_factor": {"HSE06": 3.9, "DD-r²SCAN": 3.9, "HISS": 4.3, "r²SCAN": 3.5}}], "electron_capture": {"reaction": "Mo_i(+2) + e⁻ → Mo_i(+1)", "centre": "attractive", "energy_released_eV": {"HSE06": 2.27, "DD-r²SCAN": 2.49, "HISS": 2.5, "r²SCAN": 2.08}, "barrier_rests_on_an_extended_curve_in": "HSE06, DD-r²SCAN and r²SCAN", "barrier_on_the_curves_eV": {"HSE06": "over 2.5", "DD-r²SCAN": "over 2.5", "HISS": "over 2.5", "r²SCAN": "over 2.5"}, "Marcus's_barrier_eV": {"HSE06": "over 2.5", "DD-r²SCAN": "over 2.5", "HISS": "over 2.5", "r²SCAN": "over 2.5"}, "emitted_light_eV": {"HSE06": 1.96, "DD-r²SCAN": 2.18, "HISS": 2.16, "r²SCAN": 1.81}, "its_width_at_0_K_eV": {"HSE06": 0.37, "DD-r²SCAN": 0.38, "HISS": 0.4, "r²SCAN": 0.36}, "absorbed_light_that_frees_the_carrier_eV": {"HSE06": 2.56, "DD-r²SCAN": 2.79, "HISS": 2.83, "r²SCAN": 2.36}, "doubts_on_the_cross_section": "In HSE06 the capture releases over three times its relaxation energy, where one vibration gives far too little, and other routes usually take over. An attractive centre often captures much faster through its hydrogen-like states.", "direct_multiphonon_cross_section_at_300_K_cm²": {"HSE06": "under 1e-24", "DD-r²SCAN": "under 1e-24", "HISS": "under 1e-24", "r²SCAN": "under 1e-24"}, "in_HSE06": {"coupling_eV_per_u½Å": 0.024, "coupling_taken_at": "Mo_i(+2)", "Sommerfeld_factor_at_300_K": 19.0}}, "hole_capture": {"reaction": "Mo_i(+1) + h⁺ → Mo_i(+2)", "centre": "repulsive", "energy_released_eV": {"HSE06": 0.87, "DD-r²SCAN": 1.02, "HISS": 1.18, "r²SCAN": 0.52}, "barrier_rests_on_an_extended_curve_in": "HSE06, DD-r²SCAN, HISS and r²SCAN", "barrier_on_the_curves_eV": {"r²SCAN": 0.06}, "Marcus's_barrier_eV": {"HSE06": 0.28, "DD-r²SCAN": 0.42, "HISS": 0.54, "r²SCAN": 0.06}, "emitted_light_eV": {"HSE06": 0.58, "DD-r²SCAN": 0.71, "HISS": 0.85, "r²SCAN": 0.25}, "its_width_at_0_K_eV": {"DD-r²SCAN": 0.37}, "absorbed_light_that_frees_the_carrier_eV": {"HSE06": 1.18, "DD-r²SCAN": 1.32, "HISS": 1.52, "r²SCAN": 0.8}, "direct_multiphonon_cross_section_at_300_K_cm²": {"HSE06": 5.3e-20, "DD-r²SCAN": 9.6e-21, "HISS": 2.9e-21, "r²SCAN": 7.8e-19}, "its_range_among_the_hybrids_in_decades": 1.3, "in_HSE06": {"coupling_eV_per_u½Å": 0.019, "coupling_taken_at": "Mo_i(+2)", "Sommerfeld_factor_at_300_K": 0.0028, "coefficient_at_300_K_cm³_per_s": 4.8e-13, "cross_section_cm²": {"150 K": 7.4e-21, "450 K": 1.7e-19}, "its_activation_energy_near_300_K_eV": 0.07}}, "agreement_between_methods": {"the_level_lies": {"in the gap's lower half": "HSE06, DD-r²SCAN, HISS and r²SCAN"}, "the_lower_barrier_on_the_curves_is": {"the hole's": "HSE06, DD-r²SCAN, HISS and r²SCAN"}, "the_electron's_capture_is": {"inverted": "HSE06, DD-r²SCAN, HISS and r²SCAN"}, "the_hole's_capture_is": {"inverted": "HSE06, DD-r²SCAN, HISS and r²SCAN"}, "range_of_λ_among_the_hybrids_as_percent_of_its_mean": 12}, "atoms_in_HSE06": {"orbital_that_takes_the_carrier": "By Löwdin's projections at x = 0.5 and one k-point, which can make like atoms differ, it has 49% on Mo1 (mostly d), 7% on C1 (mostly p), 6% on C2 (mostly p) and 6% on C3 (mostly p), and 3% on the half of the atoms that is furthest from the defect.", "bonds_and_near_distances_that_change_most_Å_from_+2_to_+1": ["Si3–Mo1 2.242 → 2.189", "C1–Mo1 2.145 → 2.193", "Si2–Mo1 2.224 → 2.189", "Si2–C6 1.962 → 1.994", "Si4–C1 1.860 → 1.831", "Si3–C5 1.967 → 1.995"], "columns": "atom | place at x = 0, in Å from the defect's middle | move to x = 1, in Å | moments at x = 0 and 1, in μB | Bader charges likewise", "nearest_atoms": ["Mo1 | 0.00 0.00 0.00 | -0.01 -0.01 -0.02 | 1.03 0.56 | 0.58 0.18", "C1 | 1.58 0.91 1.12 | 0.02 0.01 0.02 | 0.12 0.05 | -2.64 -2.73", "C2 | -1.61 0.92 1.13 | -0.01 0.00 0.02 | 0.10 0.05 | -2.68 -2.73", "C3 | -0.01 -1.86 1.12 | 0.00 -0.01 0.03 | 0.09 0.05 | -2.69 -2.73", "Si1 | 1.72 1.01 -0.92 | 0.01 -0.01 0.03 | 0.04 0.03 | 2.73 2.72", "Si2 | -1.75 1.03 -0.91 | 0.00 -0.04 0.01 | 0.05 0.03 | 2.72 2.72", "Si3 | 0.01 -2.05 -0.92 | -0.02 0.03 0.02 | 0.07 0.03 | 2.72 2.72", "C4 | -1.55 -0.91 -1.42 | -0.03 -0.01 -0.02 | 0.04 0.01 | -2.64 -2.67", "C5 | 1.54 -0.93 -1.43 | 0.02 0.01 -0.01 | 0.02 0.01 | -2.66 -2.67", "C6 | -0.02 1.80 -1.44 | 0.01 0.00 0.00 | 0.02 0.01 | -2.67 -2.67", "Si4 | 3.11 1.79 1.72 | -0.01 0.00 0.00 | 0.02 0.01 | 2.89 2.90"]}, "curves_in_HSE06": {"columns": "x | Q in u½Å | the cell's energy in eV above its own minimum, of Mo_i(+2) | of Mo_i(+1). Brackets mark a point that the curve leaves out, as one charge's electrons are changing their state there or before it, and a dash one that wasn't obtained.", "points": ["-3.61 | -2.30 | 2.591 | (4.163)", "-2.63 | -1.68 | 1.394 | 2.655", "-1.71 | -1.09 | 0.595 | 1.514", "-0.82 | -0.52 | 0.138 | 0.697", "0.00 | 0.00 | 0.000 | 0.215", "0.25 | 0.16 | 0.013 | 0.121", "0.50 | 0.32 | 0.052 | 0.054", "0.75 | 0.48 | 0.118 | 0.014", "1.00 | 0.64 | (0.203) | 0.000", "1.80 | 1.15 | (0.574) | 0.143", "2.64 | 1.68 | (1.266) | 0.605", "3.48 | 2.22 | (2.280) | 1.405", "4.36 | 2.78 | (3.678) | 2.604"]}, "host_crystal": {"primitive_cell_Å": ["3.0779 0.0000 0.0000", "-1.5390 2.6655 0.0000", "0.0000 0.0000 10.0772"], "supercell_matrix": [[0, 4, 0], [2, -1, -1], [-5, -2, 0]], "nearest_image_Å": 12.3, "means_over_directions_in_r²SCAN": {"optical_permittivity": 6.64, "static_permittivity": 10.0, "mean_longitudinal_optical_phonon_meV": 121}, "masses_of_one_band_and_valley_in_HSE06": {"electron": {"density_of_states": 0.35, "harmonic_mean": 0.34}, "hole": {"density_of_states": 1.6, "harmonic_mean": 0.68}}}, "notes_on_the_results": {"notes_with_values_in_HSE06_unless_they_name_another_method": ["In the search for starts Mo_i(+2) had another spin within 0.1 eV, so its spin is undecided.", "In HSE06 and HISS the carrier changes its orbital on the defect between the minima. The curves keep to one orbital, so barriers beyond that change are less sure."]}, "run_times": ["HSE06 relaxation and search for lower electronic states in our DFT code, 3 runs (161 atoms): 26 to 37 s each on one H100.", "HSE06 in our DFT code: both charges' relaxations, the points of both curves, and the searches for lower electronic states (161 atoms): 287 s on one H100.", "HSE06 relaxation of the perfect supercell, and band edges in the primitive cell, in our DFT code (160 atoms): 12 s on one H200.", "HSE06 electron–phonon couplings with the band edges in our DFT code (161 atoms): 160 s on one H100.", "DD-r²SCAN in our DFT code: both charges' relaxations, the points of both curves, and the searches for lower electronic states (161 atoms): 408 s on one H100.", "DD-r²SCAN relaxation of the perfect supercell, and band edges in the primitive cell, in our DFT code (160 atoms): 13 s on one H200.", "HISS in our DFT code: both charges' relaxations, the points of both curves, and the searches for lower electronic states (161 atoms): 356 s on one H100.", "HISS relaxation of the perfect supercell, and band edges in the primitive cell, in our DFT code (160 atoms): 33 s on one H200.", "r²SCAN in our DFT code: both charges' relaxations, the points of both curves, and the searches for lower electronic states (161 atoms): 1,835 s on 32 vCPUs (AMD EPYC 9755).", "r²SCAN relaxation of the perfect supercell, and band edges in the primitive cell, in our DFT code (160 atoms): 23 s on 32 vCPUs (AMD EPYC)."]}